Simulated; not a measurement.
{"formula": "CoV2Se4", "space_group": "C2/m", "property": "Bader charges", "method": {"name": "r²SCAN, with Bader's analysis of the density", "program": "our DFT code", "known_error": "In our tests on over 100 crystals, our DFT code's and VASP's mean charges of an element differed by 0.01 e in the median, and by about 0.3 e at most, in perchlorates, where our DFT code's match a calculation with all the electrons."}, "notes": ["A Bader charge is not an oxidation state: in a salt it's usually smaller, and in an alloy it also counts how the atoms share the space.", "Our own script averages the atoms' charges, and gives any maximum of the density on a bond between two like atoms of a non-metal or metalloid to those atoms.", "The remaining notes are on the crystal's structure and ground state.", "r²SCAN's large moments can open a gap in a chalcogenide or pnictide of Fe, Co or Ni that is really a metal, as FeSe is, though a real gap may also be over twice as wide.", "r²SCAN can choose the wrong magnetic order, or give one to a crystal that really has none."], "caution": "The crystal's structure or ground state is in some doubt; see the notes after the results.", "values": {"mean_charges_e": {"Co": 0.8, "V": 1.37, "Se": -0.88}, "mean_basin_volumes_Å3": {"Co": 11.5, "V": 10.3, "Se": 25.0}}, "structure": {"cell": {"a": 13.133, "b": 3.644, "c": 6.221, "beta": 117.33}, "sites": [["Co", "2a", 0, 0, 0], ["V", "4i", 0.2549, 0, 0.2926], ["Se", "4i", 0.115, 0, 0.4517], ["Se", "4i", 0.3645, 0, 0.0247]], "relaxed_in": "r²SCAN", "starting_structure": "a calculated one from the Materials Project"}, "ground_state": {"method": "r²SCAN", "program": "our DFT code", "energy_above_hull_meV_per_atom": 19, "magnetic_order": "antiferromagnetic", "kind_of_order_is_decided_in_this_method": false}, "notes_on_the_results": {"notes": ["The remaining notes are on the crystal's structure and ground state.", "The magnetic order is undecided, since the lowest states are too close to rank with confidence."]}, "run_times": {"this_property": ["Our DFT code, r²SCAN single point with Bader charges (14 atoms, 384 k-points, spin-polarised): 87 s on 16 vCPUs (AMD EPYC)."]}}